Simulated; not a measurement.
{"formula": "Pt2Cu3Au2", "space_group": "C2/m", "property": "orbital make-up of the electronic states", "method": {"name": "r²SCAN, with Löwdin's projections of the states", "program": "our DFT code", "known_error": "In our tests on 61 crystals, our DFT code and VASP agreed within 0.05 eV on a centre and 1 point on a share nine times in ten, but another choice of orbitals often changes a share by 10 to 60% of itself, and typically moves a centre by 0.1 eV, or by 0.3 for an early metal's d and 0.7 for a metal's p."}, "notes": ["Our DFT code projects the states on free atoms' orbitals, made orthogonal by Löwdin's method, and our own script averages over energy, so counts and shares are approximate.", "A shell's centre is the mean energy of the middle 80% of its filled states, over all its element's atoms, and its marks are the means around their 10% and 90% points. Its count includes its share of the bonds, so a formally empty shell has one too.", "Energies are from the Fermi level, and states are counted down to −12 eV. A shell may have gaps between its marks, so its centre is a mean and needn't be a level. Weight in a distant band can pull a mark far out, and the centre too.", "Densities of states are of both spins, and are converged to about 5%, except beside narrow peaks and in dips. Those at the Fermi level are averaged over about 0.1 eV, so beside a steep edge they take in its tail.", "The rest of the states lies in shells that aren't named, such as most elements' outer s, or in no orbital, as between the atoms. Most metals' empty p shells aren't projected on, so their neighbours' counts and shares take in part of that weight.", "These states are calculated without spin–orbit coupling, which would split Au 5d and Pt 5d."], "values": {"filled_shells": {"Pt 5d": {"electrons_per_atom": 9.2, "centre_eV": -2.91, "lower_mark_eV": -5.6, "upper_mark_eV": -0.7}, "Cu 3d": {"electrons_per_atom": 9.8, "centre_eV": -2.41, "lower_mark_eV": -4.1, "upper_mark_eV": -1.2}, "Au 5d": {"electrons_per_atom": 9.7, "centre_eV": -4.76, "lower_mark_eV": -6.6, "upper_mark_eV": -2.0}}, "states_at_the_fermi_level_per_eV_per_atom": 0.36, "mean_states_per_eV_per_atom_in_ranges_from_the_fermi_level": {"−1.5 to 0 eV": 1.15, "−0.3 to 0 eV": 0.44, "0 to 0.3 eV": 0.34, "0 to 1.5 eV": 0.29}, "shares_at_the_fermi_level_percent": {"Pt 5d": 38, "Cu 3d": 17, "Au 5d": 8, "the rest": 37}, "states_at_the_fermi_level_per_eV_per_atom_of_its_element": {"Pt 5d": 0.49, "Cu 3d": 0.14, "Au 5d": 0.1}}, "structure": {"cell": {"a": 11.718, "b": 2.797, "c": 6.709, "beta": 113.17}, "sites": [["Pt", "4i", 0.132, 0, 0.4259], ["Cu", "2a", 0, 0, 0], ["Cu", "4i", 0.4295, 0, 0.2905], ["Au", "4i", 0.2915, 0, 0.8618]], "relaxed_in": "r²SCAN", "starting_structure": "a calculated one from the Alexandria database"}, "ground_state": {"method": "r²SCAN", "program": "our DFT code", "energy_above_hull_meV_per_atom": 68, "magnetic_order": "none"}, "notes_on_the_results": {"notes": ["Within 1.5 eV of the Fermi level the density of states, per eV and atom and averaged over about 0.1 eV, is highest (1.93) at −1.40 eV. Within 1.5 eV of the Fermi level it is lowest (0.26) at +1.15 eV."]}, "run_times": {"this_property": ["Our DFT code, r²SCAN single point with density of states (7 atoms, 1,014 k-points, 6,336-point k-mesh for the density of states): 66 s on 16 vCPUs (AMD EPYC)."]}}